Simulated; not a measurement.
{"formula": "Sc2VO4(AsO4)", "space_group": "I-4m2", "property": "orbital make-up of the electronic states", "method": {"name": "r²SCAN, with Löwdin's projections of the states", "program": "our DFT code", "known_error": "In our tests on 61 crystals, our DFT code and VASP agreed within 0.05 eV on a centre and 1 point on a share nine times in ten, but another choice of orbitals often changes a share by 10 to 60% of itself, and typically moves a centre by 0.1 eV, or by 0.3 for an early metal's d and 0.7 for a metal's p."}, "notes": ["Our DFT code projects the states on free atoms' orbitals, made orthogonal by Löwdin's method, and our own script averages over energy, so counts and shares are approximate.", "A shell's centre is the mean energy of the middle 80% of its filled states, over all its element's atoms, and its marks are the means around their 10% and 90% points. Its count includes its share of the bonds, so a formally empty shell has one too.", "What a shell has below the lowest energy that is counted, as in the 2s bands of N, O and F, is left out, so its count can be short.", "Energies are from the valence-band top, and states are counted down to −12 eV, or −17 for As 4s. A shell may have gaps between its marks, so its centre is a mean and needn't be a level. Weight in a distant band can pull a mark far out, and the centre too.", "The shares of the highest filled and the lowest empty state are means over any states that are degenerate with them. Those within 0.3 eV can differ, since a flatter band nearby can outweigh that state.", "The rest of the states lies in shells that aren't named, such as most elements' outer s, or in no orbital, as between the atoms. Most metals' empty p shells aren't projected on, so their neighbours' counts and shares take in part of that weight.", "The d shell of Sc is wide enough to take in part of the neighbours' states, so its weight in the filled states can be too high.", "The remaining notes are on the crystal's structure and ground state.", "In our tests on thirteen oxides of pentavalent V, the gap in r²SCAN was from 13% narrower than the measured one to 30% wider, and more often wider."], "structure": {"cell": {"a": 6.753, "c": 6.119}, "sites": [["Sc", "2a", 0, 0, 0], ["Sc", "2c", 0, 0.5, 0.25], ["V", "2b", 0, 0, 0.5], ["As", "2d", 0, 0.5, 0.75], ["O", "8i", 0.1915, 0, 0.6806], ["O", "8i", 0.3123, 0, 0.0687]], "relaxed_in": "r²SCAN", "starting_structure": "a calculated one, made by putting other elements into a structure from the Materials Project or the Crystallography Open Database and relaxing it with the learned potential PET-OMat"}, "values": {"filled_shells": {"Sc 3d": {"electrons_per_atom": 1.1, "centre_eV": -2.66, "lower_mark_eV": -4.9, "upper_mark_eV": -1.0}, "V 3d": {"electrons_per_atom": 2.9, "centre_eV": -3.2, "lower_mark_eV": -4.2, "upper_mark_eV": -1.7}, "As 4s": {"electrons_per_atom": 0.5, "centre_eV": -8.23, "lower_mark_eV": -8.4, "upper_mark_eV": -7.0}, "As 4p": {"electrons_per_atom": 1.2, "centre_eV": -4.67, "lower_mark_eV": -5.3, "upper_mark_eV": -2.5}, "O 2p": {"electrons_per_atom": 4.9, "centre_eV": -2.17, "lower_mark_eV": -4.7, "upper_mark_eV": -0.5}}, "shares_within_0.3_eV_of_the_valence_band_top_percent": {"O 2p": 98, "Sc 3d": 1, "the rest": 1}, "shares_within_0.3_eV_of_the_conduction_band_bottom_percent": {"V 3d": 64, "O 2p": 18, "Sc 3d": 15, "the rest": 2}, "shares_of_the_highest_filled_state_percent": {"O 2p": 99, "the rest": 1}, "shares_of_the_lowest_empty_state_percent": {"V 3d": 62, "Sc 3d": 21, "O 2p": 16, "the rest": 1}}, "ground_state": {"method": "r²SCAN", "program": "our DFT code", "energy_above_hull_meV_per_atom": 1, "magnetic_order": "none"}, "run_times": {"this_property": ["Our DFT code, r²SCAN single point with density of states (12 atoms, 6×6×6 k-mesh, 12×12×12 k-mesh for the density of states): 30 s on 16 vCPUs (AMD EPYC)."]}}